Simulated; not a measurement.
{"material": "KNbO₃/SrTiO₃ on SrTiO₃(001)", "family": "junctions of perovskite oxides", "design": {"substrate": "SrTiO3", "face": "001", "first": "KNbO3", "second": "SrTiO3"}, "junction": "KNbO₃/SrTiO₃ on SrTiO₃(001)", "structure": "perovskite", "substrate": "SrTiO₃", "face": "(001)", "method": {"program": "dft", "version": "0.2.0 for most permittivities and relaxations of superlattices", "settings": "PAW at 520 eV. Each layer is relaxed in r²SCAN as a strained bulk crystal. Its band edges are those of a dielectric-dependent hybrid, which is PBE0 with its share of exact exchange set once to the inverse of the layer's electronic permittivity in r²SCAN. r²SCAN adds the shifts from a finer k-mesh and from spin–orbit coupling. The potentials at the atoms of an r²SCAN superlattice line up the two layers, whose middles are held while the interfaces relax, and the barriers are the mean of its two interfaces'."}, "check_against_measurements": {"summary": "The barrier for holes was compared with five measured junctions (Schafranek et al., 2011; Treske et al., 2015; Baniecki et al., 2017; Kim et al., 2019; Hoffmann et al., 2026), which are too few for a verdict. Two of the five are photoemission values that their authors think 0.3 and 0.4 eV too small, and two more junctions were left out since laboratories disagree. Its mean error was 0.58 eV in a value, more than the measured values' mean size of 0.34 eV, and 0.43 eV in a change between two junctions, which beats predicting no change (0.73 eV) only through one of the five. Two barriers calculated as 1.1 eV were measured as 0.16 and 0.30 eV, and one calculated as −0.54 eV as 0.15 eV. HSE06, which hadn't been chosen beforehand, did better on the same five, with 0.37 eV in a value and 0.16 eV in a change. The barrier for electrons did worse than predicting no change, with a mean error of 1.2 eV on six junctions, whose values were derived from valence offsets and gaps, or from tunnelling fits that their authors call underestimates (Kim et al., 2017 and 2019; Cho et al., 2021). Alloys and the gaps are unchecked.", "properties": {"barrier for holes": {"bar": "missed, with too few cases, an error in a change of 0.43 eV, against a bar of 0.35 and 0.73 for predicting no change, and an error in a value of 0.58 eV, against a bar of 0.17", "least_change_taken_as_resolved": "0.75 eV"}}, "failed": {"barrier for electrons": "an error in a change of 0.83 eV, against a bar of 0.13 and 0.27 for predicting no change"}}, "warnings": "An alloy is one small ordered cell, the interfaces are undoped, and the atoms don't vibrate. Whether a layer could be grown, or would relax its strain, separate or take another structure, is untested. Each bulk layer keeps a centre of inversion, so a ferroelectric is calculated unpolarised. The superlattice's free planes can polarise. In five junctions with a titanate, barring their moves in the plane changed the r²SCAN line-up by up to 0.05 eV. Relaxed in the DFT code's r²SCAN, eleven alloys' lattice constants lay from 0.1% below to 0.8% above the interpolated ones, so an alloy's strains can be out by that much. Two B cations in equal amounts are in rock-salt order, whose gap may be far from a random alloy's. The layers share an AO plane at one interface and a BO₂ plane at the other, and the barriers are the mean of the two. Those planes leave no charge even where the cations' valences differ, so any electron gas is left out.", "definitions": "The barrier for electrons is the second layer's conduction edge less the first's, and that for holes is the first's valence edge less the second's. Of the four methods, the last is the result, and the only one that the check against measurements speaks of. The substrate only sets the lattice in the plane. Strain is positive under tension, against a lattice that in an alloy is interpolated linearly between calculated ones.", "barriers_from_the_first_layer_into_the_second_eV": {"r²SCAN": {"electrons": 0.542, "holes": -0.239}, "HSE06": {"electrons": 0.743, "holes": -0.253}, "dielectric-dependent hybrid": {"electrons": 0.679, "holes": -0.25}, "that hybrid with spin–orbit coupling": {"electrons": 0.708, "holes": -0.245}}, "calculated_alignment": "staggered (type II)", "layers": [{"material": "KNbO₃", "is_an_ordered_model_of_an_alloy": false, "strains_along_the_cell_vectors_in_the_plane_percent": [-2.26, -2.26], "principal_strains_in_the_plane_percent": [-2.26, -2.26], "strain_along_the_growth_percent": 0.91, "mean_bonds_A": {"Nb–O": 1.974}, "mean_B_O_B_angles_degrees": {"in the plane": 179.7, "across the plane": 179.9}, "electronic_permittivity_r2scan": 5.63, "share_of_exact_exchange": 0.178, "orbitals_of_the_edges_r2scan": {"valence": {"O 2p": 0.999}, "conduction": {"Nb 4d": 1.0}}, "gap_eV": {"r²SCAN": 2.002, "HSE06": 2.894, "dielectric-dependent hybrid": 3.028, "that hybrid with spin–orbit coupling": 2.983}, "structure_before_relaxing_A": {"symbols": ["O", "O", "O", "O", "O", "O", "O", "O", "O", "O", "O", "O", "Nb", "Nb", "Nb", "Nb", "K", "K", "K", "K"], "cell": [[5.524, 0.0, 0.0], [0.0, 5.524, 0.0], [0.0, 0.0, 8.102603]], "positions": [[1.2429, 1.5191, -0.202594], [4.0049, 1.2429, 0.202594], [1.5191, 4.2811, -0.202594], [4.2811, 4.0049, 0.202594], [0.276161, 0.0, 2.025651], [2.485839, 2.762, 2.025651], [1.2429, 1.5191, 4.253895], [4.0049, 1.2429, 3.848708], [1.5191, 4.2811, 4.253895], [4.2811, 4.0049, 3.848708], [-0.276161, 0.0, 6.076952], [3.038161, 2.762, 6.076952], [0.0, 0.0, 0.0], [2.762, 2.762, 0.0], [0.0, 0.0, 4.051302], [2.762, 2.762, 4.051302], [2.762, 0.0, 2.025651], [0.0, 2.762, 2.025651], [2.762, 0.0, 6.076952], [0.0, 2.762, 6.076952]]}, "structure_after_relaxing_A": {"symbols": ["O", "O", "O", "O", "O", "O", "O", "O", "O", "O", "O", "O", "Nb", "Nb", "Nb", "Nb", "K", "K", "K", "K"], "cell": [[5.524, 0.0, 0.0], [0.0, 5.524, 0.0], [0.0, 0.0, 8.064634]], "positions": [[1.378053, 1.383935, 8.0637], [4.140053, 1.378065, 0.000934], [1.383947, 4.145935, 8.0637], [4.145947, 4.140065, 0.000934], [0.001094, 0.00026, 2.016159], [2.760906, 2.76226, 2.016159], [1.378053, 1.383935, 4.033251], [4.140053, 1.378065, 4.031383], [1.383947, 4.145935, 4.033251], [4.145947, 4.140065, 4.031383], [5.522906, -0.00026, 6.048476], [2.763094, 2.76174, 6.048476], [0.0, -0.0, 0.0], [2.762, 2.762, 0.0], [0.0, -0.0, 4.032317], [2.762, 2.762, 4.032317], [2.762119, 2.6e-05, 2.016159], [-0.000119, 2.762026, 2.016159], [2.761881, -2.6e-05, 6.048476], [0.000119, 2.761974, 6.048476]]}}, {"material": "SrTiO₃", "is_an_ordered_model_of_an_alloy": false, "strains_along_the_cell_vectors_in_the_plane_percent": [0.0, 0.0], "principal_strains_in_the_plane_percent": [0.0, 0.0], "strain_along_the_growth_percent": -0.07, "mean_bonds_A": {"Ti–O": 1.955}, "mean_B_O_B_angles_degrees": {"in the plane": 174.8, "across the plane": 172.7}, "electronic_permittivity_r2scan": 5.65, "share_of_exact_exchange": 0.177, "orbitals_of_the_edges_r2scan": {"valence": {"O 2p": 0.995, "Ti 3d": 0.005}, "conduction": {"Ti 3d": 1.0}}, "gap_eV": {"r²SCAN": 2.306, "HSE06": 3.384, "dielectric-dependent hybrid": 3.457, "that hybrid with spin–orbit coupling": 3.447}, "structure_before_relaxing_A": {"symbols": ["O", "O", "O", "O", "O", "O", "O", "O", "O", "O", "O", "O", "Ti", "Ti", "Ti", "Ti", "Sr", "Sr", "Sr", "Sr"], "cell": [[5.524, 0.0, 0.0], [0.0, 5.524, 0.0], [0.0, 0.0, 7.812]], "positions": [[1.2429, 1.5191, -0.195303], [4.0049, 1.2429, 0.195303], [1.5191, 4.2811, -0.195303], [4.2811, 4.0049, 0.195303], [0.276196, 0.0, 1.953], [2.485804, 2.762, 1.953], [1.2429, 1.5191, 4.101303], [4.0049, 1.2429, 3.710697], [1.5191, 4.2811, 4.101303], [4.2811, 4.0049, 3.710697], [-0.276196, 0.0, 5.859], [3.038196, 2.762, 5.859], [0.0, 0.0, 0.0], [2.762, 2.762, 0.0], [0.0, 0.0, 3.906], [2.762, 2.762, 3.906], [2.762, 0.0, 1.953], [0.0, 2.762, 1.953], [2.762, 0.0, 5.859], [0.0, 2.762, 5.859]]}, "structure_after_relaxing_A": {"symbols": ["O", "O", "O", "O", "O", "O", "O", "O", "O", "O", "O", "O", "Ti", "Ti", "Ti", "Ti", "Sr", "Sr", "Sr", "Sr"], "cell": [[5.524, 0.0, 0.0], [0.0, 5.524, 0.0], [0.0, 0.0, 7.806598]], "positions": [[1.380011, 1.382032, 7.718395], [4.142011, 1.379968, 0.088204], [1.381989, 4.144032, 7.718395], [4.143989, 4.141968, 0.088204], [0.123908, 0.000296, 1.95165], [2.638092, 2.762296, 1.95165], [1.380011, 1.382032, 3.991503], [4.142011, 1.379968, 3.815095], [1.381989, 4.144032, 3.991503], [4.143989, 4.141968, 3.815095], [5.400092, -0.000296, 5.854949], [2.885908, 2.761704, 5.854949], [0.0, -0.0, -0.0], [2.762, 2.762, -0.0], [0.0, -0.0, 3.903299], [2.762, 2.762, 3.903299], [2.764419, -0.000317, 1.95165], [-0.002419, 2.761683, 1.95165], [2.759581, 0.000317, 5.854949], [0.002419, 2.762317, 5.854949]]}}], "superlattice": {"thicknesses_A": {"KNbO₃": 22.2, "SrTiO₃": 25.4}, "atoms_held": [1, 3, 6, 8, 11, 14, 17, 20, 23, 26, 29, 31, 34, 36, 39, 42, 45, 48, 51, 53, 56, 59, 63, 66, 70, 73, 76, 79, 82, 85, 89, 92, 95, 98, 102, 105, 108, 111, 115, 118], "structure_before_relaxing_A": {"symbols": ["O", "O", "O", "O", "O", "O", "O", "O", "O", "O", "O", "O", "O", "O", "O", "O", "O", "O", "O", "O", "O", "O", "O", "O", "O", "O", "O", "O", "O", "O", "O", "O", "O", "Nb", "Nb", "Nb", "Nb", "Nb", "Nb", "Nb", "Nb", "Nb", "Nb", "Nb", "K", "K", "K", "K", "K", "K", "K", "K", "K", "K", "K", "O", "O", "O", "O", "O", "O", "O", "O", "O", "O", "O", "O", "O", "O", "O", "O", "O", "O", "O", "O", "O", "O", "O", "O", "O", "O", "O", "O", "O", "O", "O", "O", "O", "O", "O", "O", "O", "O", "O", "Ti", "Ti", "Ti", "Ti", "Ti", "Ti", "Ti", "Ti", "Ti", "Ti", "Ti", "Ti", "Ti", "Sr", "Sr", "Sr", "Sr", "Sr", "Sr", "Sr", "Sr", "Sr", "Sr", "Sr", "Sr", "Sr"], "cell": [[5.524, 0.0, 0.0], [0.0, 5.524, 0.0], [0.0, 0.0, 47.549187]], "positions": [[1.378053, 1.383935, 47.548253], [1.378053, 1.383935, 8.0637], [1.378053, 1.383935, 16.128334], [4.140053, 1.378065, 8.065568], [4.140053, 1.378065, 16.130202], [1.383947, 4.145935, 47.548253], [1.383947, 4.145935, 8.0637], [1.383947, 4.145935, 16.128334], [4.145947, 4.140065, 8.065568], [4.145947, 4.140065, 16.130202], [0.001094, 0.00026, 2.016159], [0.001094, 0.00026, 10.080793], [0.001094, 0.00026, 18.145427], [2.760906, 2.76226, 2.016159], [2.760906, 2.76226, 10.080793], [2.760906, 2.76226, 18.145427], [1.378053, 1.383935, 4.033251], [1.378053, 1.383935, 12.097885], [1.378053, 1.383935, 20.162519], [4.140053, 1.378065, 4.031383], [4.140053, 1.378065, 12.096017], [4.140053, 1.378065, 20.160651], [1.383947, 4.145935, 4.033251], [1.383947, 4.145935, 12.097885], [1.383947, 4.145935, 20.162519], [4.145947, 4.140065, 4.031383], [4.145947, 4.140065, 12.096017], [4.145947, 4.140065, 20.160651], [5.522906, 5.52374, 6.048476], [5.522906, 5.52374, 14.11311], [2.763094, 2.76174, 6.048476], [2.763094, 2.76174, 14.11311], [2.763094, 2.76174, 22.177744], [0.0, 0.0, -0.0], [0.0, 0.0, 8.064634], [0.0, 0.0, 16.129268], [2.762, 2.762, 8.064634], [2.762, 2.762, 16.129268], [0.0, 0.0, 4.032317], [0.0, 0.0, 12.096951], [0.0, 0.0, 20.161585], [2.762, 2.762, 4.032317], [2.762, 2.762, 12.096951], [2.762, 2.762, 20.161585], [2.762119, 2.6e-05, 2.016159], [2.762119, 2.6e-05, 10.080793], [2.762119, 2.6e-05, 18.145427], [5.523881, 2.762026, 2.016159], [5.523881, 2.762026, 10.080793], [5.523881, 2.762026, 18.145427], [2.761881, 5.523974, 6.048476], [2.761881, 5.523974, 14.11311], [0.000119, 2.761974, 6.048476], [0.000119, 2.761974, 14.11311], [0.000119, 2.761974, 22.177744], [1.380011, 1.382032, 24.04119], [1.380011, 1.382032, 31.847788], [1.380011, 1.382032, 39.654386], [4.142011, 1.379968, 24.217597], [4.142011, 1.379968, 32.024195], [4.142011, 1.379968, 39.830793], [4.142011, 1.379968, 0.088204], [1.381989, 4.144032, 24.04119], [1.381989, 4.144032, 31.847788], [1.381989, 4.144032, 39.654386], [4.143989, 4.141968, 24.217597], [4.143989, 4.141968, 32.024195], [4.143989, 4.141968, 39.830793], [4.143989, 4.141968, 0.088204], [0.123908, 0.000296, 26.081043], [0.123908, 0.000296, 33.887641], [0.123908, 0.000296, 41.694239], [2.638092, 2.762296, 26.081043], [2.638092, 2.762296, 33.887641], [2.638092, 2.762296, 41.694239], [1.380011, 1.382032, 28.120896], [1.380011, 1.382032, 35.927494], [1.380011, 1.382032, 43.734092], [4.142011, 1.379968, 27.944488], [4.142011, 1.379968, 35.751086], [4.142011, 1.379968, 43.557684], [1.381989, 4.144032, 28.120896], [1.381989, 4.144032, 35.927494], [1.381989, 4.144032, 43.734092], [4.143989, 4.141968, 27.944488], [4.143989, 4.141968, 35.751086], [4.143989, 4.141968, 43.557684], [5.400092, 5.523704, 22.177744], [5.400092, 5.523704, 29.984342], [5.400092, 5.523704, 37.79094], [5.400092, 5.523704, 45.597538], [2.885908, 2.761704, 29.984342], [2.885908, 2.761704, 37.79094], [2.885908, 2.761704, 45.597538], [0.0, 0.0, 24.129393], [0.0, 0.0, 31.935991], [0.0, 0.0, 39.742589], [2.762, 2.762, 24.129393], [2.762, 2.762, 31.935991], [2.762, 2.762, 39.742589], [2.762, 2.762, -0.0], [0.0, 0.0, 28.032692], [0.0, 0.0, 35.83929], [0.0, 0.0, 43.645888], [2.762, 2.762, 28.032692], [2.762, 2.762, 35.83929], [2.762, 2.762, 43.645888], [2.764419, 5.523683, 26.081043], [2.764419, 5.523683, 33.887641], [2.764419, 5.523683, 41.694239], [5.521581, 2.761683, 26.081043], [5.521581, 2.761683, 33.887641], [5.521581, 2.761683, 41.694239], [2.759581, 0.000317, 22.177744], [2.759581, 0.000317, 29.984342], [2.759581, 0.000317, 37.79094], [2.759581, 0.000317, 45.597538], [0.002419, 2.762317, 29.984342], [0.002419, 2.762317, 37.79094], [0.002419, 2.762317, 45.597538]]}, "structure_after_relaxing_A": {"symbols": ["O", "O", "O", "O", "O", "O", "O", "O", "O", "O", "O", "O", "O", "O", "O", "O", "O", "O", "O", "O", "O", "O", "O", "O", "O", "O", "O", "O", "O", "O", "O", "O", "O", "Nb", "Nb", "Nb", "Nb", "Nb", "Nb", "Nb", "Nb", "Nb", "Nb", "Nb", "K", "K", "K", "K", "K", "K", "K", "K", "K", "K", "K", "O", "O", "O", "O", "O", "O", "O", "O", "O", "O", "O", "O", "O", "O", "O", "O", "O", "O", "O", "O", "O", "O", "O", "O", "O", "O", "O", "O", "O", "O", "O", "O", "O", "O", "O", "O", "O", "O", "O", "Ti", "Ti", "Ti", "Ti", "Ti", "Ti", "Ti", "Ti", "Ti", "Ti", "Ti", "Ti", "Ti", "Sr", "Sr", "Sr", "Sr", "Sr", "Sr", "Sr", "Sr", "Sr", "Sr", "Sr", "Sr", "Sr"], "cell": [[5.524, 0.0, 0.0], [0.0, 5.524, 0.0], [0.0, 0.0, 47.549187]], "positions": [[1.38801, 1.388873, 47.452855], [1.378053, 1.383935, 8.0637], [1.390652, 1.370906, 16.122816], [4.140053, 1.378065, 8.065568], [4.153136, 1.389467, 16.129438], [1.39196, 4.133481, 47.452684], [1.383947, 4.145935, 8.0637], [1.371993, 4.132251, 16.124217], [4.145947, 4.140065, 8.065568], [4.134667, 4.150792, 16.127487], [0.018222, -0.002084, 2.011357], [0.001094, 0.00026, 10.080793], [0.007952, -0.001831, 18.14014], [2.746025, 2.759959, 2.025001], [2.760906, 2.76226, 10.080793], [2.756609, 2.760899, 18.140441], [1.375902, 1.376886, 4.035658], [1.378053, 1.383935, 12.097885], [1.27653, 1.485654, 20.171873], [4.145619, 1.374603, 4.022679], [4.140053, 1.378065, 12.096017], [3.99978, 1.233047, 20.185316], [1.378079, 4.146399, 4.035754], [1.383947, 4.145935, 12.097885], [1.528413, 4.28575, 20.209917], [4.147688, 4.144459, 4.02265], [4.145947, 4.140065, 12.096017], [4.256223, 4.030083, 20.148838], [5.520156, 5.523244, 6.046589], [5.522906, 5.52374, 14.11311], [2.76503, 2.761287, 6.057727], [2.763094, 2.76174, 14.11311], [2.786979, 2.758987, 22.127853], [-0.003005, -0.002752, 0.080614], [0.0, 0.0, 8.064634], [0.001313, -0.001036, 16.128172], [2.762, 2.762, 8.064634], [2.762554, 2.761044, 16.127507], [0.000463, -0.001268, 4.085915], [0.0, 0.0, 12.096951], [0.003588, -0.001985, 20.167018], [2.76044, 2.760735, 3.982759], [2.762, 2.762, 12.096951], [2.76873, 2.75989, 20.166352], [2.763494, -0.001991, 1.999575], [2.762119, 2.6e-05, 10.080793], [2.763861, -0.002666, 18.120718], [5.522223, 2.759709, 1.99963], [5.523881, 2.762026, 10.080793], [5.52546, 2.75897, 18.126737], [2.761854, 5.523361, 6.050674], [2.761881, 5.523974, 14.11311], [-0.000293, 2.76134, 6.050698], [0.000119, 2.761974, 14.11311], [0.004005, 2.761574, 22.241066], [1.422168, 1.344196, 24.125286], [1.380011, 1.382032, 31.847788], [1.36864, 1.391455, 39.659756], [4.140633, 1.371859, 24.194607], [4.142011, 1.379968, 32.024195], [4.131389, 1.367335, 39.81832], [4.131552, 1.385249, -0.037688], [1.398569, 4.152819, 24.129693], [1.381989, 4.144032, 31.847788], [1.391957, 4.154363, 39.659599], [4.11848, 4.173147, 24.189841], [4.143989, 4.141968, 32.024195], [4.155129, 4.130449, 39.818184], [4.136279, 4.128453, -0.037948], [0.071846, 0.00128, 26.086185], [0.123908, 0.000296, 33.887641], [0.097912, -0.002255, 41.686646], [2.695231, 2.762759, 26.086074], [2.638092, 2.762296, 33.887641], [2.664248, 2.760149, 41.687824], [1.353389, 1.411316, 28.10173], [1.380011, 1.382032, 35.927494], [1.400771, 1.358436, 43.692572], [4.115538, 1.350168, 27.974647], [4.142011, 1.379968, 35.751086], [4.162581, 1.397559, 43.5786], [1.416048, 4.174114, 28.103021], [1.381989, 4.144032, 35.927494], [1.36135, 4.12107, 43.692813], [4.179703, 4.109735, 27.972066], [4.143989, 4.141968, 35.751086], [4.124356, 4.159494, 43.578963], [5.497935, 5.52164, 22.127824], [5.415559, 5.522469, 29.98645], [5.400092, 5.523704, 37.79094], [5.461333, 5.522234, 45.578151], [2.873257, 2.761154, 29.986386], [2.885908, 2.761704, 37.79094], [2.82328, 2.759758, 45.593085], [0.009581, -0.001899, 24.155934], [0.0, 0.0, 31.935991], [-0.003163, -0.0011, 39.734239], [2.759461, 2.759994, 24.155373], [2.762, 2.762, 31.935991], [2.764549, 2.760922, 39.744737], [2.765608, 2.759285, 0.028677], [-0.002834, -0.000186, 28.040878], [0.0, 0.0, 35.83929], [0.004471, -0.003182, 43.626215], [2.768955, 2.761823, 28.040837], [2.762, 2.762, 35.83929], [2.758417, 2.7588, 43.651807], [2.764785, 5.520259, 26.086363], [2.764419, 5.523683, 33.887641], [2.762912, 5.522401, 41.686847], [5.525201, 2.758381, 26.059871], [5.521581, 2.761683, 33.887641], [5.523536, 2.760405, 41.686789], [2.771464, -6.2e-05, 22.292361], [2.760319, 0.003461, 29.985108], [2.759581, 0.000317, 37.79094], [2.764379, -0.004456, 45.570583], [0.004292, 2.765384, 29.981305], [0.002419, 2.762317, 37.79094], [-0.002514, 2.757491, 45.570548]]}}, "run_times": ["r²SCAN relaxation of a strained layer in the DFT code, 2 runs (20 atoms): 18 to 36 s each on 16 vCPUs (AMD EPYC).", "r²SCAN bands and permittivity of a strained layer in the DFT code (20 atoms): 104 s on 16 vCPUs (Intel Xeon).", "r²SCAN, HSE06, dielectric-dependent hybrid and spin–orbit levels of a strained layer in the DFT code, 2 runs (20 atoms): 81 to 104 s each on 16 vCPUs (AMD EPYC).", "r²SCAN relaxation of a strained layer in the DFT code, 2 runs (20 atoms): 23 to 38 s each on 16 vCPUs (AMD EPYC).", "r²SCAN bands and permittivity of a strained layer in the DFT code (20 atoms): 263 s on 16 vCPUs (AMD EPYC).", "r²SCAN relaxation of the superlattice (120 atoms): 238 s on 16 vCPUs (Intel Xeon)."]}